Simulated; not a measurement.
{"formula": "KCuHgS2", "space_group": "P2/c", "property": "relaxed structure and formation energy", "method": {"name": "r²SCAN+rVV10", "program": "dft"}, "notes": ["The values with spin–orbit coupling rest on a further run, with no atom moved. All the others leave it out.", "The hull is built from a list of measured and predicted phases of these elements, in the same method. Most of those were relaxed by a learned potential and then loosely by DFT, which in a few left the potential's cell as it was.", "In our tests the cohesive energies of 22 transition metals missed by 0.4 eV per atom on average, and a compound carries its elements' errors in proportion.", "Our list of phases has no other structure of this formula, so none was compared.", "r²SCAN+rVV10 puts Cu's and Ag's filled d levels too high, so such a compound's gap is typically 0.6 to 1.1 eV too narrow, and can close."], "values": {"formation_energy_eV_per_atom": -0.618, "energy_above_hull_meV_per_atom": 49, "cohesive_energy_eV_per_atom": 3.01, "band_gap_eV": 1.73, "gap_is_direct": false, "least_direct_gap_eV": 2.13, "density_g_per_cm3": 5.02, "volume_Å3_per_atom": 24.31, "magnetic_order": "none", "formation_energy_with_spin_orbit_eV_per_atom": -0.622, "band_gap_with_spin_orbit_eV": 1.71, "least_direct_gap_with_spin_orbit_eV": 2.13, "dimensions_of_bonding": 3, "is_polar": false, "nearest_neighbours_Å": {"Cu–S": 2.12, "Hg–S": 2.62, "K–S": 3.18}, "neighbours": {"K": "6 S (2 at 3.18, 2 at 3.20 and 2 at 3.24 Å) [KS₆ octahedron, angles 79 to 100°]", "Cu": "2 S at 2.12 Å (180° apart) and 4 Hg (2 at 2.90 and 2 at 3.24 Å)", "Hg": "4 S (2 at 2.62 and 2 at 2.68 Å) and 4 Cu (2 at 2.90 and 2 at 3.24 Å)", "S": "1 Cu at 2.12 Å, 2 Hg at 2.62 and 2.68 Å and 3 K (1 at 3.18, 1 at 3.20 and 1 at 3.24 Å)"}, "shortest_distances_of_other_pairs_Å": {"Cu–Cu": 3.62, "Hg–Hg": 3.65, "K–Cu": 3.68, "K–Hg": 3.84}, "lowest_mixture_of_other_formulas": [{"formula": "KCu2S2", "space_group": "I4/mmm", "share_of_atoms": 0.5, "formation_energy_eV_per_atom": -0.705, "structure_is_from": "the Materials Project"}, {"formula": "K2Hg3S4", "space_group": "Pbcn", "share_of_atoms": 0.45, "formation_energy_eV_per_atom": -0.7, "structure_is_from": "the Materials Project"}, {"formula": "Hg", "share_of_atoms": 0.05}], "energy_above_that_mixture_meV_per_atom": 49}, "structure": {"cell": {"a": 6.99, "b": 4.952, "c": 7.25, "beta": 104.4}, "sites": [["K", "2e", 0, 0.2788, 0.25], ["Cu", "2b", 0.5, 0.5, 0], ["Hg", "2f", 0.5, 0.9574, 0.25], ["S", "4g", 0.2651, 0.2162, 0.9543]], "relaxed_in": "r²SCAN+rVV10", "before_relaxation": {"source": "a calculated one from the Alexandria database", "space_group": "P2/c", "cell": {"a": 7.062, "b": 5.148, "c": 7.418, "beta": 103.91}, "sites": [["K", "2e", 0, 0.2782, 0.25], ["Cu", "2b", 0.5, 0.5, 0], ["Hg", "2f", 0.5, 0.9819, 0.25], ["S", "4g", 0.2709, 0.2173, 0.9525]]}}, "notes_on_the_results": {"notes": ["DFT reaches this structure both by itself and after a learned potential has taken the relaxation's first steps. No distortion of lower symmetry was looked for, except any that an order of spins or orbitals brings, so the crystal may be unstable against one.", "Through its 4 S, Hg shares edges with 2 Hg. That count leaves out K and Cu.", "The formation energy is relative to bcc K, fcc Cu, solid Hg and orthorhombic S₈.", "No moments survive from a start with parallel spins.", "The band gap is indirect, from the zone-boundary point k = (0.5, 0.5, 0) to Γ. The least direct gap lies at Γ. Here k is in the reciprocal axes of the conventional cell."], "on_the_method": {"known_error": "On compounds with a large volume per atom in our tests, it missed measured formation enthalpies by 0.06 eV per atom and volumes by 1.7% on average. Its competing phases and elements may have used any of our builds. Put on one zero, their energies agreed within 0.13 meV per atom in nine of ten, but about one magnetic run in fifty ended in another state."}}, "run_times": {"relaxation_and_ground_state": ["The learned potential PET-MAD, first guess at the structure, which DFT may not use (10 atoms): 12 s on 4 vCPUs (Intel Xeon).", "r²SCAN+rVV10 single point, 4 runs (10 atoms): from 10 s (24 k-points) to 20 s (150 k-points) on 4 vCPUs (Intel Xeon), summing to 68 s.", "r²SCAN+rVV10 relaxation (10 atoms, 36 k-points, 7 steps): 19 s on 16 vCPUs (Intel Xeon).", "r²SCAN+rVV10 relaxation (10 atoms, 24 k-points, 5 steps): 13 s on 4 vCPUs (Intel Xeon).", "r²SCAN+rVV10 single point with band energies (10 atoms, 40 k-points, bands at 96 k-points): 18 s on 16 vCPUs (Intel Xeon).", "r²SCAN+rVV10 single point with band energies (10 atoms, 40 k-points, bands at 30 k-points): 11 s on 4 vCPUs (Intel Xeon).", "r²SCAN+rVV10+SOC single point with band energies (10 atoms, 24 k-points, bands at 12 k-points): 14 s on 16 vCPUs (Intel Xeon).", "Together these used 21 vCPU-minutes."]}}